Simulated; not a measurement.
{"formula": "Pd4Ag3Sb", "space_group": "I4/mmm", "property": "relaxed structure and formation energy", "method": {"name": "r²SCAN", "program": "dft", "known_error": "On alloys and other crystals with few anions or none in our tests, it missed measured formation enthalpies by 0.05 eV per atom and volumes by 1.5% on average. Its competing phases and elements may have used any of our builds. Put on one zero, their energies agreed within 0.13 meV per atom in nine of ten, but about one magnetic run in fifty ended in another state."}, "notes": ["A learned potential took the relaxation's first steps, and DFT finished it. No distortion of lower symmetry was looked for, except any that an order of spins or orbitals brings, so the crystal may be unstable against one.", "The values with spin–orbit coupling rest on a further run, with no atom moved. All the others leave it out.", "The hull is built from a list of measured and predicted phases of these elements, in the same method. Most of those were relaxed by a learned potential and then loosely by DFT, which in a few left the potential's cell as it was.", "In our tests the cohesive energies of 22 transition metals missed by 0.4 eV per atom on average, and a compound carries its elements' errors in proportion.", "The states at the Fermi level are averaged over about 0.1 eV.", "A label such as Ag1 counts that element's sites, in the structure's order.", "The formation energy is relative to fcc Pd (ferromagnetic in r²SCAN, unlike the real metal; the moments lower that metal by about 10 meV per Pd atom), fcc Ag and rhombohedral Sb.", "Our list of phases has no other structure of this formula, so none was compared."], "caution": "Some of these results are doubtful; see the notes after them.", "structure": {"cell": {"a": 4.683, "c": 12.024}, "sites": [["Pd", "8g", 0, 0.5, 0.1216], ["Ag", "2a", 0, 0, 0], ["Ag", "4e", 0, 0, 0.2468], ["Sb", "2b", 0, 0, 0.5]], "relaxed_in": "r²SCAN", "before_relaxation": {"source": "a calculated one from the Alexandria database", "space_group": "I4/mmm", "cell": {"a": 4.586, "c": 12.926}, "sites": [["Pd", "8g", 0, 0.5, 0.1207], ["Ag", "2a", 0, 0, 0], ["Ag", "4e", 0, 0, 0.2474], ["Sb", "2b", 0, 0, 0.5]]}}, "values": {"formation_energy_eV_per_atom": -0.216, "energy_above_hull_meV_per_atom": 35, "cohesive_energy_eV_per_atom": 3.66, "band_gap_eV": 0.0, "states_at_fermi_level_per_eV_per_atom": 0.31, "unenhanced_sommerfeld_coefficient_mJ_per_K2_per_mol_of_atoms": 0.73, "density_g_per_cm3": 10.97, "volume_Å3_per_atom": 16.48, "magnetic_order": "none", "formation_energy_with_spin_orbit_eV_per_atom": -0.212, "band_gap_with_spin_orbit_eV": 0.0, "states_at_fermi_level_with_spin_orbit_per_eV_per_atom": 0.31, "dimensions_of_bonding": 3, "is_polar": false, "nearest_neighbours_Å": {"Pd–Ag": 2.76, "Pd–Sb": 2.76}, "neighbours": {"Pd": "6 Ag (2 at 2.76, 2 at 2.78 and 2 at 2.83 Å), 2 Sb at 2.76 Å and 2 Pd at 2.92 and 3.09 Å", "Ag1": "8 Pd at 2.76 Å and 2 Ag at 2.97 Å", "Ag2": "8 Pd (4 at 2.78 and 4 at 2.83 Å), 1 Ag at 2.97 Å and 1 Sb at 3.04 Å", "Sb": "8 Pd at 2.76 Å and 2 Ag at 3.04 Å"}, "lowest_mixture_of_other_formulas": [{"formula": "PdAg3", "space_group": "P4/mmm", "share_of_atoms": 0.5, "formation_energy_eV_per_atom": -0.075, "structure_is_by_analogy": true}, {"formula": "Pd20Sb7", "space_group": "R-3", "share_of_atoms": 0.45, "formation_energy_eV_per_atom": -0.439, "structure_is_from": "the Materials Project"}, {"formula": "Pd5Sb", "space_group": "C2/m", "share_of_atoms": 0.05, "formation_energy_eV_per_atom": -0.315, "structure_is_by_analogy": true}], "energy_above_that_mixture_meV_per_atom": 35}, "notes_on_the_results": {"notes": ["In a separate calculation of its elastic constants at 0 K, a strain lowered the structure's energy, so it came out mechanically unstable. These values are for it undistorted.", "No lower state came from starting with parallel spins."]}, "run_times": {"relaxation_and_ground_state": ["The learned potential PET-MAD, first guess at the structure, which DFT may not use (8 atoms): 18 s on 4 vCPUs (AMD EPYC).", "r²SCAN single point, 5 runs (8 atoms): from 6 s (243 k-points, light settings) to 12 s (864 k-points) on 4 vCPUs (AMD EPYC), summing to 42 s.", "r²SCAN relaxation (8 atoms, 256 k-points, 6 steps): 16 s on 4 vCPUs (AMD EPYC).", "r²SCAN relaxation (8 atoms, 864 k-points, 4 steps): 9 s on 16 vCPUs (AMD EPYC).", "r²SCAN single point with band energies (8 atoms, 400 k-points, bands at 153 k-points): 19 s on 4 vCPUs (AMD EPYC).", "r²SCAN single point with density of states (8 atoms, 147 k-points, 1,176-point k-mesh for the density of states): 12 s on 4 vCPUs (AMD EPYC).", "r²SCAN+SOC single point with density of states (8 atoms, 147 k-points, 1,176-point k-mesh for the density of states): 17 s on 16 vCPUs (AMD EPYC).", "Together these used 14 vCPU-minutes."]}}